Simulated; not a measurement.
{"material": "amorphous SiO₂/largely crystalline HfO₂ with an oxide layer of 50% U and 50% Zr", "family": "dipole layers between amorphous silica and largely crystalline hafnia", "design": {"dopant": "U", "codopant": "Zr", "share": 50}, "added_cations_1e14_per_cm2": {"U": 3.63, "Zr": 3.63}, "method": "Learned potentials made this structure. NEP89 quenched the two films, and PET-MAD relaxed them, and then, with every mass set to 25 u, melted the middle of the stack at 5000 K, held it at 3200 K for 4.5 ps, cooled it to 1400 K in 9 ps and then to 100 K, and relaxed it. r²SCAN at 500 eV (PAW, Γ point, dipole correction) then relaxed it for up to 12 steps, towards 0.12 eV/Å. Atoms tagged 0 stayed where the potentials put them, and those tagged 2 moved as one body. The undoped stacks' and crystalline oxides' values were calculated beforehand in the DFT code, with the same PAW files. A threshold shift is the vacuum step of a blank, which is the same stack with a layer of HfO₂, less this stack's.", "check_against_measurements": "This method missed its check: for six elements, differences between mean shifts were 0.32 V off, where 0.25 was allowed and predicting no change gives 0.44. That supports a large change's direction, and not its size. The other quantities are unchecked. No measured shift was compared for U. No measured shift was compared for Zr.", "limits": "There is no silicon channel, gate metal or fixed charge, and the layer was put at the interface by hand. The potentials have no explicit long-range electrostatics. PET-MAD's energies favour large dipoles more than r²SCAN's do, so it probably exaggerates differences between layers. The slab's free faces can set its gap. The melt's height is fixed by an assumed volume for each oxide, which the added thickness mostly repeats.", "note": "This is one small glass. Its step scatters from glass to glass by 0.6 to 1.2 V, depending on the layer, so only the mean of many is a prediction. A state's shares are as the DFT code divides it among the atoms, and another division would give other shares.", "zero_of_the_shifts": "The blank only adds HfO₂ to HfO₂, which should shift nothing, yet its vacuum step lies 0.26 ± 0.05 V from that of the stack with no layer, for an unknown cause. So the zero of these shifts is unsure by about that much, and those from the blank were mostly more negative than the measured ones. This layer's mean shift is negative from the blank and positive from the stack with no layer, so the calculation doesn't show which way it moves a threshold.", "threshold_shift_of_all_cells_V": {"mean": -0.184, "standard_error": 0.067, "cells": 123, "mean_from_the_stack_with_no_layer": 0.084}, "r2SCAN": {"vacuum_step_hafnia_less_silica_eV": -1.503, "slab_gap_eV": 1.548, "highest_filled_state_shares": {"Si": 0.0, "O": 0.94, "Hf": 0.04, "Zr": 0.0, "U": 0.01}, "lowest_empty_state_shares": {"Si": 0.0, "O": 0.11, "Hf": 0.0, "Zr": 0.0, "U": 0.89}, "threshold_shift_V": 0.107, "largest_force_left_eV_per_angstrom": 0.079, "dopants": {"U": {"effective_coordination_number": 4.93, "oxygen_bond_angstrom": 2.055, "share_of_its_oxygens_on_Si": 0.29, "share_of_its_oxygens_on_Hf": 0.57}, "Zr": {"effective_coordination_number": 5.26, "oxygen_bond_angstrom": 2.08, "share_of_its_oxygens_on_Si": 0.48, "share_of_its_oxygens_on_Hf": 0.52}}, "Si_O_Si_bridges": 41, "oxygens_on_one_Si": 14, "O_O_bonds": 0}, "structure_from_the_learned_potentials": {"cell_angstrom": [10.5, 10.5, 30.0], "elements": "Si O O Si O O O O O O O O O O Si O O O O Si O Si O Si O O O Si O O Si O Si Si O O O O O Si O O Si Si Si Si Si O O O O O O Si Si O O O Si Si Si Si O O O O O O Si Si O O O O Hf O O Hf Hf O O Hf O O O O O Hf Hf O O Hf Hf O O Hf O O O O O Hf O O O Hf Hf Hf O O Hf O O O Hf O O O O O O O O Hf O Hf Hf Hf Hf O O O O O O O O Hf Hf Hf Hf O O O O Zr O U Zr O O Zr O O O O O O O O O U O O O O Zr U O U O O", "tags": "1001111100110100100000001010110110011001000101000001100100111100111110012212212222211111122211212111212122211212122211221122112121112212122211111111111111111111111111111111", "positions_angstrom": [[5.291, 5.228, 10.066], [6.033, 1.217, 6.422], [3.886, 8.082, 8.738], [3.014, 5.665, 14.738], [6.484, 8.852, 14.779], [1.774, 7.824, 9.98], [9.73, 0.62, 9.922], [6.703, 4.774, 10.728], [4.447, 2.524, 8.149], [1.002, 2.716, 5.385], [3.527, 2.508, 12.536], [7.259, 1.388, 10.493], [8.086, 0.843, 8.108], [4.829, 8.474, 12.794], [3.244, 1.565, 8.678], [6.092, 9.52, 7.954], [1.604, 4.052, 11.551], [9.304, 9.105, 8.157], [6.905, 5.936, 6.151], [1.547, 9.244, 5.989], [5.449, 5.414, 8.401], [9.769, 4.477, 8.618], [0.288, 3.91, 7.518], [2.596, 6.413, 6.112], [6.806, 10.254, 12.535], [10.462, 9.365, 5.71], [7.794, 9.327, 10.246], [6.982, 0.121, 7.124], [6.251, 3.212, 13.156], [4.085, 4.19, 10.449], [2.14, 1.703, 6.0], [9.485, 4.657, 12.319], [4.887, 6.862, 12.534], [4.805, 9.402, 8.925], [7.857, 9.764, 6.056], [8.956, 3.148, 9.209], [0.738, 6.578, 11.983], [8.753, 5.523, 7.928], [1.642, 5.239, 5.514], [2.993, 3.245, 11.199], [5.622, 3.816, 6.25], [9.032, 7.354, 6.093], [8.516, 5.862, 6.364], [6.778, 10.369, 10.928], [4.952, 2.414, 6.598], [10.176, 0.131, 15.998], [9.152, 8.893, 6.522], [4.192, 6.049, 6.093], [2.104, 0.169, 5.448], [2.278, 7.878, 5.407], [9.487, 4.816, 5.503], [2.717, 2.018, 10.13], [9.718, 1.598, 16.516], [5.515, 5.344, 6.765], [2.284, 7.912, 8.489], [5.319, 9.859, 10.406], [2.138, 6.531, 7.667], [2.01, 1.713, 7.636], [9.308, 9.54, 9.731], [0.994, 8.044, 11.366], [0.317, 5.069, 11.48], [8.519, 1.624, 9.452], [3.814, 0.082, 8.516], [1.738, 9.137, 7.593], [10.461, 5.186, 9.88], [0.35, 0.098, 14.534], [4.845, 6.582, 10.914], [2.612, 9.197, 15.348], [5.726, 9.59, 13.549], [0.465, 4.179, 5.928], [3.65, 2.209, 5.651], [6.281, 6.239, 13.095], [7.357, 10.058, 24.548], [2.11, 3.047, 24.566], [7.654, 8.264, 20.467], [2.11, 10.052, 24.554], [4.553, 6.544, 24.615], [2.417, 8.378, 20.534], [5.982, 3.048, 23.074], [9.797, 3.051, 24.612], [7.357, 3.055, 24.542], [0.737, 10.053, 23.082], [9.799, 6.554, 24.606], [8.74, 5.788, 17.478], [3.645, 8.311, 18.528], [8.791, 9.956, 20.726], [3.76, 2.85, 20.781], [6.951, 4.496, 16.723], [7.561, 4.696, 20.499], [2.109, 6.554, 24.564], [4.553, 3.042, 24.61], [0.739, 3.054, 23.091], [1.904, 4.633, 20.372], [6.416, 2.402, 15.757], [10.122, 4.802, 22.796], [5.051, 10.108, 19.139], [2.146, 8.3, 22.602], [0.992, 10.076, 20.906], [6.246, 10.12, 20.838], [0.677, 1.239, 18.99], [7.394, 8.302, 22.597], [10.182, 6.628, 18.953], [10.12, 8.304, 22.79], [1.015, 6.506, 20.813], [2.149, 4.805, 22.609], [8.652, 8.303, 24.179], [3.401, 1.295, 24.187], [7.606, 1.348, 20.436], [3.741, 6.987, 20.879], [7.395, 4.81, 22.593], [2.231, 1.346, 20.339], [4.552, 10.045, 24.612], [8.861, 8.37, 18.602], [9.798, 10.053, 24.605], [8.648, 1.302, 24.176], [7.392, 1.303, 22.59], [1.763, 9.072, 12.42], [6.287, 6.534, 20.99], [10.121, 1.306, 22.792], [4.866, 1.296, 22.79], [8.07, 3.187, 17.656], [6.364, 3.057, 20.958], [4.871, 4.799, 22.799], [3.401, 8.294, 24.188], [6.363, 6.651, 16.671], [4.95, 6.633, 19.407], [8.649, 4.802, 24.179], [10.21, 9.977, 19.221], [5.983, 10.048, 23.08], [0.236, 4.692, 19.136], [8.729, 6.46, 20.398], [1.024, 8.294, 19.023], [2.145, 1.307, 22.602], [4.869, 8.296, 22.797], [8.044, 4.727, 15.034], [7.359, 6.554, 24.558], [0.505, 9.749, 17.076], [0.74, 6.553, 23.087], [5.988, 6.549, 23.084], [3.404, 4.796, 24.192], [10.039, 2.835, 18.347], [3.54, 10.049, 20.592], [6.208, 1.418, 18.886], [1.038, 2.953, 21.062], [0.701, 6.727, 17.101], [7.409, 4.677, 12.618], [8.597, 10.014, 16.038], [7.438, 8.27, 16.528], [2.196, 8.101, 17.007], [3.688, 1.067, 18.695], [10.133, 8.718, 10.834], [7.495, 1.244, 16.965], [1.368, 5.505, 14.634], [6.311, 9.968, 17.238], [3.582, 6.305, 13.328], [6.291, 4.982, 18.938], [3.561, 5.157, 19.202], [9.065, 7.326, 15.322], [8.718, 0.91, 18.72], [3.874, 4.272, 14.852], [2.702, 1.488, 14.903], [9.995, 5.571, 15.695], [3.219, 6.66, 16.032], [8.804, 3.095, 20.153], [0.073, 3.983, 16.584], [6.213, 8.241, 19.052], [4.742, 2.599, 14.217], [4.432, 3.14, 18.968], [4.959, 3.673, 17.242], [2.376, 10.493, 13.868], [4.707, 0.3, 13.956], [2.29, 3.112, 18.876]]}, "structure_after_r2SCAN": {"cell_angstrom": [10.5, 10.5, 30.0], "elements": "Si O O Si O O O O O O O O O O Si O O O O Si O Si O Si O O O Si O O Si O Si Si O O O O O Si O O Si Si Si Si Si O O O O O O Si Si O O O Si Si Si Si O O O O O O Si Si O O O O Hf O O Hf Hf O O Hf O O O O O Hf Hf O O Hf Hf O O Hf O O O O O Hf O O O Hf Hf Hf O O Hf O O O Hf O O O O O O O O Hf O Hf Hf Hf Hf O O O O O O O O Hf Hf Hf Hf O O O O Zr O U Zr O O Zr O O O O O O O O O U O O O O Zr U O U O O", "tags": "1001111100110100100000001010110110011001000101000001100100111100111110012212212222211111122211212111212122211212122211221122112121112212122211111111111111111111111111111111", "positions_angstrom": [[5.305, 5.134, 10.016], [6.033, 1.217, 6.422], [3.886, 8.082, 8.738], [3.009, 5.485, 14.441], [6.424, 8.592, 14.567], [1.736, 7.726, 9.944], [9.73, 0.619, 9.927], [6.742, 4.685, 10.618], [4.447, 2.524, 8.149], [1.002, 2.716, 5.385], [3.422, 2.257, 12.485], [7.278, 1.39, 10.499], [8.086, 0.843, 8.108], [4.801, 8.387, 12.613], [3.244, 1.565, 8.678], [6.092, 9.52, 7.954], [1.636, 4.037, 11.555], [9.304, 9.105, 8.157], [6.905, 5.936, 6.151], [1.547, 9.244, 5.989], [5.449, 5.414, 8.401], [9.769, 4.477, 8.618], [0.288, 3.91, 7.518], [2.596, 6.413, 6.112], [6.813, 10.205, 12.51], [10.462, 9.365, 5.71], [7.794, 9.319, 10.231], [6.982, 0.121, 7.124], [6.147, 3.134, 12.928], [4.135, 4.089, 10.518], [2.14, 1.703, 6.0], [9.538, 4.627, 12.361], [4.891, 6.776, 12.377], [4.805, 9.402, 8.925], [7.857, 9.764, 6.056], [8.962, 3.149, 9.212], [0.71, 6.574, 11.986], [8.753, 5.523, 7.928], [1.642, 5.239, 5.514], [2.981, 3.164, 11.2], [5.622, 3.816, 6.25], [9.032, 7.354, 6.093], [8.516, 5.862, 6.364], [6.788, 10.371, 10.903], [4.952, 2.414, 6.598], [10.171, -0.134, 15.606], [9.152, 8.893, 6.522], [4.192, 6.049, 6.093], [2.104, 0.169, 5.448], [2.278, 7.878, 5.407], [9.487, 4.816, 5.503], [2.656, 2.001, 10.099], [9.763, 1.342, 16.13], [5.515, 5.344, 6.765], [2.284, 7.912, 8.489], [5.32, 9.886, 10.399], [2.138, 6.531, 7.667], [2.01, 1.713, 7.636], [9.307, 9.541, 9.719], [0.976, 8.006, 11.31], [0.347, 5.048, 11.48], [8.529, 1.625, 9.443], [3.814, 0.082, 8.516], [1.738, 9.137, 7.593], [10.465, 5.164, 9.893], [0.359, -0.094, 14.149], [4.88, 6.522, 10.773], [2.633, 9.07, 15.012], [5.698, 9.458, 13.413], [0.465, 4.179, 5.928], [3.65, 2.209, 5.651], [6.259, 6.134, 12.977], [7.431, 9.738, 24.085], [2.183, 2.726, 24.102], [7.729, 7.96, 20.028], [2.183, 9.731, 24.09], [4.626, 6.224, 24.151], [2.514, 8.075, 20.092], [6.055, 2.727, 22.611], [9.87, 2.73, 24.148], [7.43, 2.734, 24.078], [0.81, 9.732, 22.618], [9.872, 6.234, 24.142], [8.744, 5.541, 17.056], [3.729, 8.073, 18.095], [8.865, 9.648, 20.311], [3.77, 2.564, 20.338], [6.977, 4.234, 16.418], [7.636, 4.385, 20.061], [2.183, 6.234, 24.101], [4.626, 2.721, 24.146], [0.812, 2.733, 22.627], [2.0, 4.336, 19.933], [6.525, 2.126, 15.38], [10.196, 4.481, 22.333], [5.112, 9.795, 18.694], [2.219, 7.979, 22.138], [1.068, 9.762, 20.457], [6.321, 9.784, 20.368], [0.755, 0.937, 18.549], [7.467, 7.981, 22.133], [10.266, 6.335, 18.53], [10.194, 7.983, 22.327], [1.094, 6.203, 20.355], [2.222, 4.484, 22.145], [8.725, 7.982, 23.715], [3.475, 0.974, 23.724], [7.665, 1.054, 20.003], [3.814, 6.654, 20.379], [7.469, 4.489, 22.129], [2.286, 1.021, 19.918], [4.626, 9.724, 24.149], [8.945, 8.08, 18.199], [9.872, 9.732, 24.141], [8.722, 0.982, 23.712], [7.466, 0.982, 22.127], [1.85, 9.053, 12.238], [6.35, 6.218, 20.51], [10.194, 0.985, 22.328], [4.939, 0.975, 22.327], [8.138, 2.918, 17.283], [6.421, 2.753, 20.495], [4.944, 4.478, 22.336], [3.475, 7.974, 23.724], [6.307, 6.354, 16.332], [5.033, 6.327, 18.908], [8.722, 4.481, 23.716], [10.268, 9.69, 18.806], [6.057, 9.727, 22.616], [0.333, 4.411, 18.67], [8.801, 6.138, 19.939], [1.109, 7.997, 18.581], [2.219, 0.986, 22.139], [4.943, 7.975, 22.333], [8.028, 4.494, 14.69], [7.432, 6.233, 24.094], [0.504, 9.475, 16.667], [0.813, 6.232, 22.624], [6.061, 6.228, 22.621], [3.478, 4.475, 23.729], [10.125, 2.558, 17.93], [3.62, 9.76, 20.172], [6.27, 1.122, 18.449], [1.107, 2.656, 20.583], [0.648, 6.523, 16.605], [7.399, 4.579, 12.501], [8.61, 9.766, 15.64], [7.463, 7.958, 16.222], [2.196, 7.922, 16.62], [3.74, 0.759, 18.243], [10.127, 8.71, 10.818], [7.575, 0.963, 16.59], [1.379, 5.279, 14.307], [6.366, 9.687, 16.862], [3.555, 6.187, 13.074], [6.356, 4.665, 18.483], [3.639, 4.839, 18.71], [8.915, 7.143, 14.946], [8.788, 0.618, 18.318], [3.849, 4.112, 14.577], [2.648, 1.325, 14.842], [9.978, 5.334, 15.241], [3.205, 6.462, 15.731], [8.888, 2.796, 19.737], [0.039, 3.752, 16.144], [6.318, 7.919, 18.57], [4.792, 2.439, 14.1], [4.441, 2.812, 18.498], [4.995, 3.362, 16.756], [2.401, 10.482, 13.62], [4.702, 0.167, 13.881], [2.345, 2.819, 18.371]]}, "run_times": ["melt and quench of 2 cells with the learned potential PET-MAD, 64 runs (172 atoms): 4,223 to 6,069 s each on 4 vCPUs (AMD EPYC).", "r²SCAN relaxation, 127 runs (172 atoms): 439 to 5,403 s each on 16 vCPUs (AMD EPYC, Intel Xeon).", "HSE06 single point, 4 runs (172 atoms): 706 to 1,193 s each on 16 vCPUs (AMD EPYC, Intel Xeon)."]}